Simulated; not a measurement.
{"formula": "Na3Ga3GeO8", "space_group": "R-3m", "property": "electric field gradients and quadrupole couplings", "method": {"name": "r²SCAN", "program": "dft", "known_error": "In our tests on 74 crystals, 83 quadrupole couplings of various elements lay typically 10% from the measured ones, and within 25% four times in five, though small ones can be far off."}, "notes": ["The gradients are for atoms at rest. Vzz is the tensor's principal value of largest size. A coupling is the size of eQVzz/h, for the isotope's tabulated quadrupole moment Q (Stone, IAEA, INDC(NDS)-0833, 2021). A site's number counts its element's sites in the structure's order.", "The remaining notes are on the crystal's structure and ground state.", "The gap in r²SCAN is typically 20 to 30% too narrow, by our tests."], "values": {"sites": {"Na": {"Vzz_1e21_V_per_m2": -1.38, "asymmetry": 0.5, "isotope": "23Na", "quadrupole_coupling_size_MHz": 3.46, "highest_NQR_line_MHz": 1.8}, "Ga": {"Vzz_1e21_V_per_m2": 3.43, "asymmetry": 0.22, "Vzz_axis": "at 79° to its shortest bond (to O)", "isotope": "69Ga", "quadrupole_coupling_size_MHz": 14.2, "highest_NQR_line_MHz": 7.15}, "Ge": {"Vzz_1e21_V_per_m2": 2.48, "asymmetry": 0.0, "isotope": "73Ge", "quadrupole_coupling_size_MHz": 11.8, "highest_NQR_line_MHz": 1.96}, "O1": {"Vzz_1e21_V_per_m2": -2.04, "asymmetry": 0.0, "isotope": "17O", "quadrupole_coupling_size_MHz": 1.27, "highest_NQR_line_MHz": 0.38}, "O2": {"Vzz_1e21_V_per_m2": 4.31, "asymmetry": 0.78, "isotope": "17O", "quadrupole_coupling_size_MHz": 2.67, "highest_NQR_line_MHz": 0.732}}}, "structure": {"cell": {"a": 5.874, "c": 16.252}, "sites": [["Na", "9d", 0.5, 0, 0.5], ["Ga", "9e", 0.5, 0, 0], ["Ge", "3a", 0, 0, 0], ["O", "6c", 0, 0, 0.2695], ["O", "18h", 0.1592, 0.8408, 0.0632]], "relaxed_in": "r²SCAN", "starting_structure": "a calculated one from the Alexandria database"}, "ground_state": {"method": "r²SCAN", "program": "dft", "energy_above_hull_meV_per_atom": 10, "magnetic_order": "none"}, "notes_on_the_results": {"notes": ["By Löwdin's projections, Ga's p orbital along the axis of Vzz holds 0.43 electrons, and the two across it 0.44 each on average. These counts move charge from anions to cations, so they compare only between sites with like neighbours, and to about 0.03 electron. In our tests an imbalance of under 0.2 electron followed the gradient poorly."]}, "run_times": {"this_property": ["r²SCAN single point with electric field gradients (15 atoms, 245 k-points): 20 s on 4 vCPUs (Intel Xeon).", "r²SCAN single point (15 atoms, 245 k-points): 23 s on 4 vCPUs (Intel Xeon).", "Together these used 2.9 vCPU-minutes."]}}